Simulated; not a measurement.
{"material": "amorphous PYO₄ on InGaAs₂", "family": "amorphous insulators on silicon, germanium and other cubic channels", "design": {"channel": "InGaAs2", "host": "P", "guest": "Y", "share": 0.5, "nitrogen": 0}, "what": "one periodic stack of amorphous PYO₄ and InGaAs₂(001), with two interfaces", "formula": "Ga24In24Y24As40O108P24", "method": "A stack is periodic, with two abrupt interfaces on InGaAs₂(001), and has no native oxide, interlayer, hydrogen or fixed charge. Both of the channel's faces end in Ga and In. The insulator has just enough extra anions to take the electrons of the faces' cut bonds. The channel is an unstrained, ordered cell of eight atoms, and not a random alloy. The insulator was melted and quenched between the faces by the learned potential PET-MAD, with every mass set to 25 u, under restraints that keep the channel whole, its back bonds free of anions, the anions apart and the film unpolarised. Then r²SCAN relaxed it for up to about eight steps at one k-point, with the channel's inner planes held, and lined up the two sides by the potentials at their atoms. The insulator's edges are medians over 6 cells of the glass alone, which PET-MAD quenched and r²SCAN relaxed. They are from PBE0 with 1/ε∞ of exact exchange, in one snapshot of PET-MAD's zero-point and 300 K vibrations. The channel's edges are HSE06's at r²SCAN's lattice, with the valence edge raised as spin–orbit coupling raises r²SCAN's. The code is our DFT code, but for the channel's lattice and spin–orbit shift and the glass's ε∞, which are VASP's.", "check_against_measurements": {"summary": "This method failed its check, against internal photoemission from one group on 12 channels and photoemission from seven groups on silicon. Between channels, a change in the insulator's conduction edge over the channel's valence edge was 0.68 eV off (root mean square), where 0.5 was allowed and predicting no change gives 0.70. A change of insulator was 0.69 eV off for electrons, against 0.64, and 0.87 for holes, against 0.92. Without silica, both were about twice as far off as predicting no change. Against internal photoemission, the conduction edges of insulators other than silica lay 0.5 eV too low on silicon, on average, and 0.5 eV too high on germanium. Barriers for holes were 0.7 eV too high on average, and Al₂O₃'s and HfO₂'s on silicon 0.9 to 2.3 eV too high. Nine of the alloy channels weren't compared, SiGe among them. The channel's gap, which the barrier for electrons subtracts, is unchecked, as are the density, the permittivity and the bonds.", "properties": {}}, "caveats": ["The potential feels no long-range field, and it sets where the ions near the interface end up, and so the interface's dipole. Melting eight pairs again in r²SCAN moved their mean barriers by up to 0.7 eV, and the standard errors leave that out.", "A stack has a gap if r²SCAN gives it over 0.3 eV at its one k-point. The others are averaged in, and the mean is unsound if they are the majority.", "By our own rule, a cell is partly crystallised if its cations' strongest Bragg peak is over half a perfect crystal's. Glassy ones have 0.15 to 0.4 of it, and some lie between.", "The hybrid's gaps of these glasses can miss those of real films by about 2 eV either way. Silica's is 9.9 eV against a measured 8.9 (Afanas'ev and Stesmans, 2000)."], "this_stack": {"electron_barrier_ev": 3.649, "hole_barrier_ev": 3.901, "r2scan_gap_at_one_k_point_ev": 1.176}, "mean_of_all_stacks": {"electron_barrier_ev": 4.321, "hole_barrier_ev": 3.231, "percent_with_a_gap": 100.0}, "partly_crystallised": false, "strongest_bragg_peak_of_the_cations": 0.147, "mean_atom_of_the_channel_faces": {"bonds_to_insulator_anions": 2.25, "bonds_to_insulator_cations": 0.188, "bonds_along_the_face": 0.0, "share_with_under_four_bonds": 0.062}, "largest_force_left_ev_angstrom": 0.113, "quench_ps": 14.4, "structure_from_learned_potential": {"lattice_angstrom": [[11.782, 0.0, 0.0], [0.0, 11.782, 0.0], [0.0, 0.0, 32.942]], "sites_fractional": [["Ga", 0.9697, 0.0058, 0.4392], ["In", 0.2733, 0.2677, 0.4632], ["Ga", 0.0504, 0.4352, 0.4603], ["In", 0.1935, 0.7159, 0.4512], ["Ga", 0.5099, 0.989, 0.4418], ["In", 0.7693, 0.3053, 0.4504], ["Ga", 0.4663, 0.4918, 0.4518], ["In", 0.7854, 0.7662, 0.4453], ["As", 0.1342, 0.3502, 0.4008], ["As", 0.3823, 0.1276, 0.4084], ["As", 0.1031, 0.8738, 0.4027], ["As", 0.369, 0.6319, 0.4065], ["As", 0.6047, 0.3869, 0.4051], ["As", 0.8652, 0.1441, 0.4007], ["As", 0.6234, 0.8639, 0.4011], ["As", 0.9008, 0.6129, 0.4068], ["Ga", 0.0003, 0.2483, 0.3572], ["In", 0.2492, 0.9997, 0.3602], ["Ga", 0.9931, 0.7444, 0.358], ["In", 0.2488, 0.4991, 0.3588], ["Ga", 0.4997, 0.2502, 0.36], ["In", 0.7476, 0.0003, 0.3566], ["Ga", 0.4943, 0.7457, 0.3587], ["In", 0.7519, 0.508, 0.36], ["As", 0.1151, 0.125, 0.3129], ["As", 0.385, 0.375, 0.3129], ["As", 0.1151, 0.625, 0.3129], ["As", 0.385, 0.875, 0.3129], ["As", 0.6151, 0.125, 0.3129], ["As", 0.885, 0.375, 0.3129], ["As", 0.6151, 0.625, 0.3129], ["As", 0.885, 0.875, 0.3129], ["Ga", 0.0, 0.0, 0.2682], ["In", 0.25, 0.25, 0.2682], ["Ga", 0.0, 0.5, 0.2682], ["In", 0.25, 0.75, 0.2682], ["Ga", 0.5, 0.0, 0.2682], ["In", 0.75, 0.25, 0.2682], ["Ga", 0.5, 0.5, 0.2682], ["In", 0.75, 0.75, 0.2682], ["As", 0.1151, 0.375, 0.2235], ["As", 0.385, 0.125, 0.2235], ["As", 0.1151, 0.875, 0.2235], ["As", 0.385, 0.625, 0.2235], ["As", 0.6151, 0.375, 0.2235], ["As", 0.885, 0.125, 0.2235], ["As", 0.6151, 0.875, 0.2235], ["As", 0.885, 0.625, 0.2235], ["Ga", 0.0, 0.25, 0.1788], ["In", 0.25, 0.0, 0.1788], ["Ga", 0.0, 0.75, 0.1788], ["In", 0.25, 0.5, 0.1788], ["Ga", 0.5, 0.25, 0.1788], ["In", 0.75, 0.0, 0.1788], ["Ga", 0.5, 0.75, 0.1788], ["In", 0.75, 0.5, 0.1788], ["As", 0.1151, 0.125, 0.1341], ["As", 0.385, 0.375, 0.1341], ["As", 0.1151, 0.625, 0.1341], ["As", 0.385, 0.875, 0.1341], ["As", 0.6151, 0.125, 0.1341], ["As", 0.885, 0.375, 0.1341], ["As", 0.6151, 0.625, 0.1341], ["As", 0.885, 0.875, 0.1341], ["Ga", 0.9961, 0.0085, 0.0918], ["In", 0.251, 0.2471, 0.089], ["Ga", 0.0036, 0.4994, 0.0892], ["In", 0.2452, 0.7561, 0.0895], ["Ga", 0.4961, 0.0056, 0.0906], ["In", 0.7509, 0.2455, 0.091], ["Ga", 0.5024, 0.5028, 0.0896], ["In", 0.7518, 0.7478, 0.0912], ["As", 0.1205, 0.3732, 0.0415], ["As", 0.3777, 0.1192, 0.0423], ["As", 0.1261, 0.9029, 0.0498], ["As", 0.3881, 0.6348, 0.0435], ["As", 0.6162, 0.3717, 0.0467], ["As", 0.903, 0.1471, 0.0484], ["As", 0.6318, 0.8947, 0.0499], ["As", 0.894, 0.6327, 0.046], ["Ga", 0.0332, 0.2608, 0.9839], ["In", 0.2176, 0.0433, 0.9906], ["Ga", 0.0024, 0.7851, 0.0102], ["In", 0.2917, 0.4662, 0.0049], ["Ga", 0.4854, 0.256, 0.0025], ["In", 0.8023, 0.991, 0.0094], ["Ga", 0.5026, 0.7835, 0.0112], ["In", 0.7744, 0.4807, 0.0096], ["O", 0.1546, 0.4938, 0.7595], ["O", 0.3019, 0.4002, 0.6469], ["O", 0.8518, 0.5735, 0.5417], ["O", 0.6602, 0.3371, 0.5029], ["P", 0.2873, 0.2384, 0.7514], ["P", 0.397, 0.9155, 0.8036], ["Y", 0.3439, 0.6728, 0.8693], ["O", 0.8947, 0.8479, 0.7116], ["P", 0.8774, 0.4299, 0.9333], ["O", 0.5233, 0.0224, 0.4929], ["O", 0.4426, 0.5594, 0.6491], ["O", 0.2726, 0.7306, 0.9288], ["O", 0.5932, 0.9744, 0.9286], ["O", 0.3672, 0.5308, 0.8152], ["O", 0.0304, 0.0691, 0.4869], ["O", 0.7912, 0.1735, 0.5083], ["O", 0.7158, 0.436, 0.7595], ["O", 0.9552, 0.5788, 0.7483], ["O", 0.1175, 0.2952, 0.9373], ["O", 0.1317, 0.334, 0.4991], ["O", 0.9154, 0.8832, 0.9796], ["O", 0.8882, 0.8944, 0.4686], ["Y", 0.0016, 0.9052, 0.5212], ["P", 0.6127, 0.5984, 0.8561], ["O", 0.2568, 0.707, 0.6351], ["O", 0.8296, 0.8972, 0.8912], ["Y", 0.3548, 0.2041, 0.6629], ["O", 0.6023, 0.1815, 0.5519], ["O", 0.9278, 0.7761, 0.8349], ["P", 0.6493, 0.101, 0.9368], ["O", 0.9186, 0.3759, 0.9761], ["O", 0.7967, 0.8924, 0.5626], ["Y", 0.2021, 0.4046, 0.8307], ["O", 0.2493, 0.3154, 0.7156], ["O", 0.0692, 0.78, 0.906], ["O", 0.1119, 0.7136, 0.9774], ["O", 0.3971, 0.0064, 0.6712], ["O", 0.5309, 0.0253, 0.6121], ["O", 0.7677, 0.2936, 0.5701], ["Y", 0.6434, 0.2323, 0.6144], ["O", 0.1897, 0.112, 0.6748], ["Y", 0.0441, 0.2043, 0.7093], ["O", 0.5518, 0.7059, 0.5506], ["Y", 0.1232, 0.0709, 0.8169], ["O", 0.2458, 0.2761, 0.8783], ["O", 0.998, 0.7203, 0.5263], ["O", 0.2602, 0.6988, 0.5516], ["O", 0.9557, 0.094, 0.671], ["O", 0.5437, 0.5744, 0.4913], ["O", 0.4252, 0.899, 0.9738], ["O", 0.9661, 0.1223, 0.7771], ["Y", 0.0849, 0.0292, 0.6258], ["O", 0.6943, 0.501, 0.8614], ["O", 0.0612, 0.5338, 0.5607], ["P", 0.6585, 0.2191, 0.7037], ["O", 0.7929, 0.9295, 0.8178], ["O", 0.4058, 0.3663, 0.9784], ["O", 0.3502, 0.885, 0.5587], ["P", 0.2464, 0.2065, 0.5646], ["O", 0.6626, 0.6062, 0.6208], ["O", 0.9415, 0.3202, 0.7568], ["O", 0.0587, 0.2638, 0.82], ["O", 0.6513, 0.1531, 0.895], ["O", 0.1419, 0.8837, 0.572], ["O", 0.0196, 0.4952, 0.8168], ["Y", 0.4118, 0.6934, 0.5959], ["P", 0.4062, 0.455, 0.6246], ["O", 0.4998, 0.4498, 0.7602], ["O", 0.3572, 0.8054, 0.8239], ["P", 0.4583, 0.5585, 0.7847], ["O", 0.1832, 0.1579, 0.7584], ["O", 0.1147, 0.9377, 0.7662], ["O", 0.1136, 0.667, 0.6881], ["P", 0.2376, 0.8275, 0.5459], ["P", 0.1897, 0.2081, 0.9122], ["O", 0.7681, 0.4917, 0.9475], ["O", 0.417, 0.8965, 0.7572], ["O", 0.1636, 0.9097, 0.9502], ["Y", 0.7183, 0.3115, 0.8613], ["O", 0.9374, 0.0493, 0.5688], ["O", 0.0925, 0.6787, 0.7929], ["P", 0.8835, 0.8935, 0.8484], ["Y", 0.984, 0.2183, 0.5197], ["O", 0.5822, 0.774, 0.9605], ["O", 0.7559, 0.7793, 0.6443], ["O", 0.9158, 0.9189, 0.6252], ["O", 0.1951, 0.5634, 0.8684], ["O", 0.919, 0.3603, 0.4782], ["O", 0.246, 0.3326, 0.5698], ["O", 0.3769, 0.1598, 0.7328], ["P", 0.5026, 0.9552, 0.6498], ["O", 0.5636, 0.1833, 0.6746], ["O", 0.5889, 0.2731, 0.7402], ["O", 0.0222, 0.3856, 0.6853], ["Y", 0.7421, 0.7042, 0.5681], ["P", 0.9677, 0.6209, 0.5545], ["O", 0.9613, 0.5139, 0.9155], ["O", 0.1961, 0.8459, 0.5015], ["O", 0.843, 0.253, 0.8207], ["Y", 0.2288, 0.4878, 0.5316], ["Y", 0.801, 0.9826, 0.6817], ["O", 0.5099, 0.9549, 0.8219], ["O", 0.4285, 0.6444, 0.7534], ["P", 0.1975, 0.7591, 0.6707], ["O", 0.5982, 0.9404, 0.6815], ["O", 0.324, 0.1486, 0.5974], ["Y", 0.4763, 0.7733, 0.7085], ["O", 0.3581, 0.4161, 0.482], ["P", 0.5589, 0.701, 0.5024], ["O", 0.1248, 0.159, 0.5712], ["P", 0.7087, 0.6623, 0.659], ["Y", 0.9459, 0.7472, 0.6575], ["Y", 0.4502, 0.049, 0.5479], ["O", 0.7681, 0.0741, 0.9526], ["O", 0.1362, 0.5638, 0.4771], ["O", 0.578, 0.1624, 0.9681], ["O", 0.0466, 0.1046, 0.977], ["O", 0.3012, 0.1647, 0.524], ["Y", 0.262, 0.9887, 0.7274], ["O", 0.3747, 0.5063, 0.5826], ["O", 0.3052, 0.0079, 0.8067], ["P", 0.7048, 0.2475, 0.5318], ["O", 0.8512, 0.33, 0.9061], ["P", 0.9487, 0.2426, 0.7945], ["O", 0.1187, 0.8611, 0.6613], ["O", 0.6898, 0.73, 0.4989], ["O", 0.4708, 0.8287, 0.6402], ["O", 0.7607, 0.0566, 0.615], ["P", 0.6089, 0.3747, 0.77], ["O", 0.4912, 0.3539, 0.6228], ["O", 0.7308, 0.1247, 0.72], ["O", 0.627, 0.6748, 0.6945], ["P", 0.159, 0.7798, 0.9402], ["O", 0.5073, 0.5894, 0.8822], ["O", 0.5684, 0.5978, 0.8085], ["O", 0.73, 0.3094, 0.6813], ["O", 0.472, 0.8362, 0.8979], ["P", 0.8441, 0.9817, 0.5913], ["O", 0.4794, 0.7794, 0.4816], ["O", 0.6679, 0.7147, 0.8589], ["P", 0.5093, 0.8671, 0.94], ["Y", 0.8587, 0.444, 0.7127], ["O", 0.2813, 0.7985, 0.7037], ["O", 0.3151, 0.3006, 0.7898], ["Y", 0.0258, 0.6267, 0.8669], ["O", 0.1139, 0.1133, 0.8925], ["O", 0.2737, 0.1488, 0.9416], ["Y", 0.986, 0.8182, 0.7665], ["Y", 0.1738, 0.4764, 0.6903], ["O", 0.8174, 0.5988, 0.6754], ["O", 0.9362, 0.6796, 0.5964], ["Y", 0.9941, 0.9838, 0.9252], ["P", 0.0545, 0.5608, 0.7777], ["O", 0.5942, 0.3299, 0.8121], ["Y", 0.6406, 0.896, 0.8598], ["O", 0.9875, 0.9733, 0.8518]]}, "structure_after_r2scan": {"lattice_angstrom": [[11.782, 0.0, 0.0], [0.0, 11.782, 0.0], [0.0, 0.0, 32.942]], "sites_fractional": [["Ga", 0.976, 0.9982, 0.4362], ["In", 0.2837, 0.2542, 0.4599], ["Ga", 0.0596, 0.4226, 0.4563], ["In", 0.1908, 0.7074, 0.4479], ["Ga", 0.5199, 0.9452, 0.4468], ["In", 0.7733, 0.3011, 0.4507], ["Ga", 0.4666, 0.4886, 0.4476], ["In", 0.7935, 0.7585, 0.4404], ["As", 0.1434, 0.339, 0.3972], ["As", 0.3961, 0.1082, 0.4105], ["As", 0.1078, 0.8684, 0.4], ["As", 0.3698, 0.6314, 0.4043], ["As", 0.608, 0.3808, 0.4046], ["As", 0.8697, 0.1422, 0.4008], ["As", 0.6329, 0.8556, 0.3966], ["As", 0.9089, 0.605, 0.4043], ["Ga", 0.9998, 0.2478, 0.3563], ["In", 0.253, 0.0025, 0.3608], ["Ga", 0.9932, 0.7427, 0.3567], ["In", 0.248, 0.498, 0.3579], ["Ga", 0.4977, 0.2433, 0.361], ["In", 0.7507, 0.004, 0.3562], ["Ga", 0.494, 0.7436, 0.3572], ["In", 0.7516, 0.5055, 0.3598], ["As", 0.1151, 0.125, 0.3129], ["As", 0.385, 0.375, 0.3129], ["As", 0.1151, 0.625, 0.3129], ["As", 0.385, 0.875, 0.3129], ["As", 0.6151, 0.125, 0.3129], ["As", 0.885, 0.375, 0.3129], ["As", 0.6151, 0.625, 0.3129], ["As", 0.885, 0.875, 0.3129], ["Ga", 0.0, 0.0, 0.2682], ["In", 0.25, 0.25, 0.2682], ["Ga", 0.0, 0.5, 0.2682], ["In", 0.25, 0.75, 0.2682], ["Ga", 0.5, 0.0, 0.2682], ["In", 0.75, 0.25, 0.2682], ["Ga", 0.5, 0.5, 0.2682], ["In", 0.75, 0.75, 0.2682], ["As", 0.1151, 0.375, 0.2235], ["As", 0.385, 0.125, 0.2235], ["As", 0.1151, 0.875, 0.2235], ["As", 0.385, 0.625, 0.2235], ["As", 0.6151, 0.375, 0.2235], ["As", 0.885, 0.125, 0.2235], ["As", 0.6151, 0.875, 0.2235], ["As", 0.885, 0.625, 0.2235], ["Ga", 0.0, 0.25, 0.1788], ["In", 0.25, 0.0, 0.1788], ["Ga", 0.0, 0.75, 0.1788], ["In", 0.25, 0.5, 0.1788], ["Ga", 0.5, 0.25, 0.1788], ["In", 0.75, 0.0, 0.1788], ["Ga", 0.5, 0.75, 0.1788], ["In", 0.75, 0.5, 0.1788], ["As", 0.1151, 0.125, 0.1341], ["As", 0.385, 0.375, 0.1341], ["As", 0.1151, 0.625, 0.1341], ["As", 0.385, 0.875, 0.1341], ["As", 0.6151, 0.125, 0.1341], ["As", 0.885, 0.375, 0.1341], ["As", 0.6151, 0.625, 0.1341], ["As", 0.885, 0.875, 0.1341], ["Ga", 0.9995, 0.0059, 0.091], ["In", 0.2533, 0.2446, 0.0882], ["Ga", 0.0053, 0.4969, 0.0888], ["In", 0.248, 0.7531, 0.0888], ["Ga", 0.4981, 0.0039, 0.09], ["In", 0.7535, 0.2435, 0.0901], ["Ga", 0.5038, 0.5001, 0.0892], ["In", 0.7537, 0.7457, 0.0908], ["As", 0.1212, 0.3685, 0.0396], ["As", 0.3795, 0.1153, 0.04], ["As", 0.1289, 0.8992, 0.0474], ["As", 0.3893, 0.6289, 0.0417], ["As", 0.6149, 0.3665, 0.0446], ["As", 0.9043, 0.1424, 0.0462], ["As", 0.6327, 0.8914, 0.048], ["As", 0.8952, 0.6287, 0.0442], ["Ga", 0.0343, 0.2509, 0.9827], ["In", 0.222, 0.0356, 0.9867], ["Ga", 0.0037, 0.78, 0.0084], ["In", 0.2951, 0.4573, 0.0028], ["Ga", 0.4871, 0.251, 0.9989], ["In", 0.8041, 0.984, 0.0076], ["Ga", 0.5044, 0.7765, 0.0101], ["In", 0.7718, 0.478, 0.0082], ["O", 0.1596, 0.4894, 0.7573], ["O", 0.29, 0.3912, 0.6428], ["O", 0.8521, 0.5626, 0.5384], ["O", 0.6683, 0.3362, 0.5028], ["P", 0.2873, 0.2276, 0.7494], ["P", 0.3973, 0.9025, 0.8005], ["Y", 0.3441, 0.6612, 0.8666], ["O", 0.8921, 0.833, 0.708], ["P", 0.8759, 0.4157, 0.9327], ["O", 0.5407, 0.0175, 0.4923], ["O", 0.433, 0.5488, 0.6485], ["O", 0.2697, 0.722, 0.9242], ["O", 0.5956, 0.9624, 0.9267], ["O", 0.3692, 0.5197, 0.8115], ["O", 0.0355, 0.0578, 0.4844], ["O", 0.8003, 0.1763, 0.5119], ["O", 0.7152, 0.4252, 0.7539], ["O", 0.9664, 0.5502, 0.734], ["O", 0.1132, 0.286, 0.9341], ["O", 0.1411, 0.3216, 0.4943], ["O", 0.9159, 0.8759, 0.9766], ["O", 0.894, 0.8858, 0.4643], ["Y", 0.0044, 0.8928, 0.5185], ["P", 0.6154, 0.5899, 0.8521], ["O", 0.2659, 0.7196, 0.6263], ["O", 0.8287, 0.8897, 0.8883], ["Y", 0.3528, 0.1935, 0.6617], ["O", 0.6034, 0.1778, 0.5496], ["O", 0.9268, 0.7557, 0.8351], ["P", 0.6512, 0.0899, 0.9336], ["O", 0.9163, 0.3636, 0.9749], ["O", 0.8089, 0.8793, 0.5569], ["Y", 0.1979, 0.4006, 0.8254], ["O", 0.2541, 0.3047, 0.713], ["O", 0.0659, 0.7692, 0.9035], ["O", 0.113, 0.7088, 0.9748], ["O", 0.3958, 0.9934, 0.6679], ["O", 0.5331, 0.0207, 0.6103], ["O", 0.7569, 0.296, 0.5736], ["Y", 0.6336, 0.2169, 0.6136], ["O", 0.188, 0.0982, 0.6725], ["Y", 0.0388, 0.183, 0.7076], ["O", 0.553, 0.7182, 0.5449], ["Y", 0.1234, 0.0666, 0.8156], ["O", 0.2364, 0.2683, 0.8731], ["O", 0.9973, 0.7069, 0.5212], ["O", 0.2732, 0.6885, 0.5458], ["O", 0.9535, 0.0749, 0.6681], ["O", 0.5306, 0.5826, 0.4879], ["O", 0.4255, 0.889, 0.9707], ["O", 0.9626, 0.1111, 0.7772], ["Y", 0.0855, 0.0147, 0.6234], ["O", 0.7003, 0.4955, 0.8578], ["O", 0.0632, 0.5207, 0.5545], ["P", 0.6553, 0.2008, 0.7026], ["O", 0.8, 0.9083, 0.8137], ["O", 0.4057, 0.3582, 0.9735], ["O", 0.3543, 0.88, 0.5519], ["P", 0.2528, 0.1955, 0.5622], ["O", 0.6461, 0.607, 0.6143], ["O", 0.9315, 0.3031, 0.7525], ["O", 0.0529, 0.2636, 0.8155], ["O", 0.6564, 0.1336, 0.8902], ["O", 0.1469, 0.8686, 0.568], ["O", 0.0131, 0.5083, 0.8096], ["Y", 0.4222, 0.6799, 0.593], ["P", 0.3991, 0.4441, 0.6237], ["O", 0.5005, 0.4364, 0.7565], ["O", 0.359, 0.7924, 0.8209], ["P", 0.461, 0.5461, 0.7813], ["O", 0.1812, 0.1506, 0.7563], ["O", 0.1096, 0.9397, 0.7615], ["O", 0.124, 0.6453, 0.6754], ["P", 0.2438, 0.8167, 0.5417], ["P", 0.1841, 0.2009, 0.9082], ["O", 0.7668, 0.4802, 0.9453], ["O", 0.4158, 0.8824, 0.7539], ["O", 0.1645, 0.9028, 0.9453], ["Y", 0.7145, 0.303, 0.8608], ["O", 0.9453, 0.0362, 0.567], ["O", 0.0796, 0.6858, 0.7747], ["P", 0.8861, 0.8754, 0.8468], ["Y", 0.9952, 0.2082, 0.5169], ["O", 0.5829, 0.7626, 0.9587], ["O", 0.7581, 0.7652, 0.639], ["O", 0.9185, 0.901, 0.6216], ["O", 0.1908, 0.5577, 0.8621], ["O", 0.9285, 0.3502, 0.4746], ["O", 0.2507, 0.322, 0.565], ["O", 0.3747, 0.1458, 0.7311], ["P", 0.5033, 0.9462, 0.647], ["O", 0.5571, 0.1683, 0.6745], ["O", 0.5926, 0.2561, 0.7401], ["O", 0.0175, 0.3565, 0.6804], ["Y", 0.7453, 0.6957, 0.5636], ["P", 0.9699, 0.6086, 0.5505], ["O", 0.962, 0.4968, 0.9143], ["O", 0.198, 0.834, 0.4975], ["O", 0.8373, 0.2456, 0.8184], ["Y", 0.2354, 0.4775, 0.5275], ["Y", 0.7978, 0.9646, 0.6767], ["O", 0.5108, 0.9429, 0.8179], ["O", 0.4319, 0.6315, 0.7497], ["P", 0.201, 0.7487, 0.6638], ["O", 0.5989, 0.9305, 0.6784], ["O", 0.3303, 0.1419, 0.5955], ["Y", 0.4721, 0.7609, 0.7049], ["O", 0.363, 0.4077, 0.4775], ["P", 0.5624, 0.7054, 0.4977], ["O", 0.1318, 0.1465, 0.5684], ["P", 0.7025, 0.6514, 0.6533], ["Y", 0.9466, 0.7281, 0.6553], ["Y", 0.4564, 0.0417, 0.5454], ["O", 0.7693, 0.065, 0.9501], ["O", 0.1441, 0.5518, 0.4722], ["O", 0.5766, 0.1574, 0.9618], ["O", 0.0495, 0.0954, 0.9732], ["O", 0.308, 0.1523, 0.5218], ["Y", 0.2604, 0.9766, 0.7256], ["O", 0.3799, 0.4943, 0.5805], ["O", 0.3038, 0.9935, 0.8027], ["P", 0.7083, 0.2483, 0.5333], ["O", 0.8488, 0.3176, 0.9046], ["P", 0.9422, 0.2341, 0.7921], ["O", 0.1146, 0.8464, 0.6579], ["O", 0.6939, 0.7217, 0.4935], ["O", 0.4766, 0.8207, 0.6353], ["O", 0.7622, 0.038, 0.6101], ["P", 0.611, 0.3641, 0.7674], ["O", 0.4832, 0.3417, 0.6239], ["O", 0.7288, 0.105, 0.7168], ["O", 0.6246, 0.6675, 0.6893], ["P", 0.1577, 0.7723, 0.9372], ["O", 0.5091, 0.5782, 0.8774], ["O", 0.5725, 0.5835, 0.8041], ["O", 0.7253, 0.2894, 0.6786], ["O", 0.4769, 0.8246, 0.8954], ["P", 0.8506, 0.9664, 0.5879], ["O", 0.492, 0.79, 0.474], ["O", 0.6661, 0.7086, 0.8533], ["P", 0.5113, 0.8552, 0.938], ["Y", 0.8542, 0.423, 0.7058], ["O", 0.2797, 0.7843, 0.6989], ["O", 0.315, 0.2912, 0.7873], ["Y", 0.0188, 0.6122, 0.8676], ["O", 0.1067, 0.1069, 0.888], ["O", 0.2709, 0.1392, 0.9355], ["Y", 0.9701, 0.8344, 0.7661], ["Y", 0.1623, 0.4578, 0.6884], ["O", 0.8068, 0.5776, 0.6667], ["O", 0.9423, 0.6668, 0.5926], ["Y", 0.9929, 0.9764, 0.9237], ["P", 0.0529, 0.5604, 0.7689], ["O", 0.5974, 0.3256, 0.8101], ["Y", 0.6405, 0.8897, 0.8579], ["O", 0.9919, 0.953, 0.8471]]}, "definitions": "The barrier for holes is the channel's valence edge less the insulator's, and that for electrons is the insulator's conduction edge less the channel's. By our own rule, the glass's valence edge passes over one filled level for every 20 anions, which in oxides usually puts it 0.2 to 0.7 eV under the highest, and with nitrogen can put it further. Its conduction edge passes over up to as many empty levels that are spread over fewer than ten atoms.", "run_times": ["r²SCAN and HSE06 on the channel's crystal in our DFT code (8 atoms): 279 s on 16 vCPUs (AMD EPYC).", "melt, quench and vibrations of the glass with PET-MAD, 6 runs (102 atoms): 1,425 to 1,885 s each on 4 vCPUs (Intel Xeon).", "r²SCAN relaxation of the glass in our DFT code, 6 runs (102 atoms): 264 to 601 s each on 16 vCPUs (AMD EPYC, Intel Xeon).", "levels of the glass in our DFT code, once with HSE06 and twice with dielectric-dependent PBE0, 6 runs (102 atoms): 169 to 308 s each on 16 vCPUs (AMD EPYC).", "melt and quench of the insulator on the channel with PET-MAD, 10 runs (244 atoms): 565 to 1,454 s each on 16 vCPUs (AMD EPYC, Intel Xeon).", "r²SCAN relaxation of the stack in our DFT code, 10 runs (244 atoms): 265 to 715 s each on 16 vCPUs (AMD EPYC, Intel Xeon)."]}